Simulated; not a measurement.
{"formula": "Lu6IrO12", "space_group": "R-3", "property": "refractive index and optical absorption", "method": {"name": "r²SCAN by independent particles, moved to HSE06's gap, without excitons, local fields, phonons or spin–orbit coupling", "program": "dft", "known_error": "We have no test on magnets, and in our tests on 54 other crystals with direct gaps over 1.2 eV, it missed the refractive index measured below the gap by 3% on average."}, "notes": ["Spin–orbit coupling, which is left out, may change the gap and this spectrum.", "r²SCAN puts lutetium's filled 4f level too high, so it may form the valence top here or mix into it, where a real crystal's doesn't.", "The onsets share the error of HSE06's gap. In our one test on a magnet of a 4d or 5d metal HSE06's gap was about 2 eV wider than the measured one, and in 44 magnetic insulators of 3d metals it missed by 0.7 eV on average.", "The remaining notes are on the crystal's structure and ground state.", "With spin–orbit coupling a gap in r²SCAN is usually too narrow, so it needn't be nearer the real one than the gap without.", "The magnetic orders were compared without spin–orbit coupling, which is strong on Ir, and can change which is lowest.", "r²SCAN can choose the wrong magnetic order, or give one to a crystal that really has none."], "caution": "Some of these results are doubtful; see the notes after them.", "values": {"refractive_index_at_long_wavelengths": 2.33, "electronic_permittivity": 5.43, "refractive_index_at_589_nm": 3.25, "refractive_index_at_589_nm_by_polarisation": {"across c": 3.14, "along c": 3.48}, "birefringence_at_long_wavelengths": 0.025, "birefringence_at_589_nm": 0.46, "abbe_number": null, "onset_of_direct_absorption_at_1_per_μm_eV": 2.04, "onset_above_band_gap_eV": 0.07, "onset_of_direct_absorption_at_10_per_μm_eV": 2.11, "direct_absorption_at_589_nm_per_μm": 7.9, "efficiency_of_an_ideal_solar_cell_0.5_μm_thick_by_direct_absorption_percent": 21.3}, "structure": {"cell": {"a": 9.59, "c": 9.107}, "sites": [["Lu", "18f", 0.0408, 0.2541, 0.6431], ["Ir", "3a", 0, 0, 0], ["O", "18f", 0.0311, 0.2217, 0.399], ["O", "18f", 0.0381, 0.1879, 0.8871]], "relaxed_in": "r²SCAN", "starting_structure": "a guess, made by putting other elements into another crystal's structure, and relaxing or resizing it with learned potentials"}, "ground_state": {"method": "r²SCAN", "program": "dft", "energy_above_hull_meV_per_atom": 0, "magnetic_order": "antiferromagnetic"}, "notes_on_the_results": {"notes": ["Every transition is moved up by 1.10 eV, which makes the least direct gap 2.00 eV, as in HSE06. The band gap in HSE06 is 1.97 eV, and without phonons nothing is absorbed between the two.", "The transition across r²SCAN's least direct gap is weak: its Kane energy 2|p|²/m is 0.02 eV, as a mean over polarisations (0.04 across c and 0.00 along c). No transition at that point up to 3.0 eV higher has a mean Kane energy of 1 eV.", "The polarisations' onsets lie close together: their spread, from where one reaches 1 per μm to where all do, is 0.05 eV.", "Up to 9 eV, the mean ε₂, smoothed, has peaks of 3.8 at 2.3 eV, 5.2 at 2.9 eV and 1.9 at 4.3 eV.", "Light of 589 nm lies above the direct gap, so the index there is the real part of a complex one, which we haven't tested and which can change fast with the wavelength. The mean index doesn't rise from 656 nm to 486, where it is 2.69 and 2.43, so it has no Abbe number.", "Sunlight (AM1.5G) offers 15.2 mA/cm² above the band gap of 1.97 eV, of which a film 500 nm thick on a mirror, with no reflection at its front, absorbs 13.9. With only the radiative loss of a perfect absorber with that gap, a film's efficiency would be 21.3%. That is as uncertain as the absorption near the edge.", "The shift exceeds the gap that it corrects, so the strength of the absorption near the edge is uncertain. Where that absorption is strong, the index is uncertain too, even at long wavelengths. In a magnet one shift for all transitions is crude, and those within an ion's own shell, which colour many such crystals, are missing. If p, d or f levels of Ir form a band edge, spin–orbit coupling mixes them, which can brighten a weak or forbidden transition, though not one that parity forbids.", "The order of its spins splits polarisations that the given structure makes alike, so the spread of the onsets is unsure, and the birefringence may owe something to that order.", "The remaining notes are on the crystal's structure and ground state.", "The ground state's band edges weren't searched for again with spin–orbit coupling, so its gap with that may be too wide.", "Without a U, the gap in r²SCAN of a compound with moments on an open d shell can be several times too narrow."]}, "run_times": {"this_property": ["HSE06 single point with band energies (38 atoms, 18 k-points, bands at 8 k-points, spin-polarised): 2.4 min on 32 vCPUs (AMD EPYC).", "r²SCAN single point with independent-particle optics, 2 runs (38 atoms, 80 k-points, spin-polarised): 3.4 min (1 k-point for the optics, 118 empty bands) and 4.2 h (177 empty bands) on 16 vCPUs (AMD EPYC).", "Together these used 69 vCPU-hours."]}}